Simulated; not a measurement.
{"formula": "Al2SnO4", "space_group": "Ama2", "property": "Seebeck coefficient against doping and temperature", "of": {"carriers": "holes"}, "method": {"name": "Boltzmann equation at a constant relaxation time, on r²SCAN's bands with spin–orbit coupling", "program": "The DFT code and BoltzTraP2 26.3.1", "known_error": "In our only tests with gaps over 1 eV in r²SCAN, on three oxides and TiCoSb, whose gaps reach 2.2 eV, it fell short of all 14 measured coefficients, typically by a third. Our checks add no k-points between the lines that a note describes, so a value can occasionally be off by several times what they show, above all where many bands cross near an edge, as in a supercell."}, "notes": ["Each mass is that of one parabolic band with as many holes and the same conductivity or Seebeck coefficient.", "The values without an axis are for grains of all orientations side by side.", "While one sign of carrier conducts, the coefficient depends on how the relaxation time changes with energy, and not on its length. The second set of values has scattering in proportion to the density of states, which in doped crystals missed measurements by more, nearly always falling short, and sometimes had the wrong sign.", "Doping only moves the Fermi level in the static crystal's bands, which is crude at 10²¹ per cm³. Phonon drag and polarons are left out, and whether the crystal can be so doped or so heated isn't calculated.", "The remaining notes are on the crystal's structure and ground state.", "The gap in r²SCAN is typically 20 to 30% too narrow, by our tests."], "caution": "Some of these results are doubtful; see the notes after them.", "values": {"net_doping_per_cm3": [1e+18, 1e+19, 1e+20, 1e+21], "seebeck_coefficient_microvolt_per_K": {"300 K": [700, 502, 307, 132], "600 K": [785, 587, 389, 196], "900 K": [821, 623, 424, 227]}, "seebeck_coefficient_with_scattering_by_density_of_states_microvolt_per_K": {"300 K": [635, 437, 243, 81], "600 K": [744, 546, 350, 168], "900 K": [805, 606, 409, 220]}, "seebeck_coefficient_by_axis_microvolt_per_K": {"a": {"300 K": [676, 478, 281, 91], "600 K": [757, 558, 361, 172], "900 K": [824, 626, 428, 240]}, "b": {"300 K": [710, 512, 317, 153], "600 K": [802, 604, 406, 213], "900 K": [832, 633, 435, 236]}, "c": {"300 K": [701, 503, 307, 128], "600 K": [776, 578, 380, 186], "900 K": [809, 610, 412, 214]}}, "conductivity_over_relaxation_time_1e18_per_ohm_m_s": {"300 K": [0.01, 0.1, 0.99, 8.1], "600 K": [0.007, 0.07, 0.7, 6.3], "900 K": [0.0057, 0.057, 0.57, 5.3]}, "conductivity_over_relaxation_time_by_axis_1e18_per_ohm_m_s": {"a": {"300 K": [0.005, 0.05, 0.48, 3.4], "600 K": [0.0027, 0.027, 0.26, 2.2], "900 K": [0.0021, 0.021, 0.2, 1.9]}, "b": {"300 K": [0.011, 0.11, 1.1, 9.5], "600 K": [0.009, 0.089, 0.89, 8.4], "900 K": [0.0078, 0.078, 0.77, 7.5]}, "c": {"300 K": [0.014, 0.14, 1.4, 11], "600 K": [0.0095, 0.094, 0.93, 8.4], "900 K": [0.0073, 0.073, 0.72, 6.7]}}, "fermi_level_below_the_valence_band_top_eV": {"300 K": [-0.15, -0.09, -0.03, 0.05], "600 K": [-0.36, -0.24, -0.12, 0.01], "900 K": [-0.59, -0.41, -0.23, -0.04]}, "conductivity_mass_in_electron_masses": {"300 K": [2.8, 2.8, 2.9, 3.5], "600 K": [4.0, 4.0, 4.0, 4.5], "900 K": [4.9, 4.9, 5.0, 5.3]}, "seebeck_mass_in_electron_masses": {"300 K": [5.0, 5.0, 5.0, 5.1], "600 K": [4.8, 4.8, 4.8, 4.7], "900 K": [4.2, 4.2, 4.2, 4.0]}, "highest_power_factor_over_relaxation_time_1e10_W_per_m_K2_s": {"300 K": 15, "600 K": 24, "900 K": 28}, "doping_at_that_power_factor_per_cm3": {"300 K": 7e+20, "600 K": 1e+21, "900 K": 1e+21}, "seebeck_coefficient_at_that_power_factor_microvolt_per_K": {"300 K": 161, "600 K": 196, "900 K": 227}, "gap_of_these_bands_eV": 4.04}, "structure": {"cell": {"a": 8.311, "b": 9.404, "c": 5.036}, "sites": [["Al", "8c", 0.0533, 0.1704, 0], ["Sn", "4b", 0.25, 0.051, 0.4803], ["O", "4a", 0, 0, 0.0947], ["O", "4b", 0.25, 0.1839, 0.1405], ["O", "8c", 0.0666, 0.1977, 0.6534]], "relaxed_in": "r²SCAN", "starting_structure": "a calculated one, made by putting other elements into a structure from the Materials Project or the Crystallography Open Database and relaxing it with the learned potential PET-OMat"}, "ground_state": {"method": "r²SCAN", "program": "dft", "energy_above_hull_meV_per_atom": 82, "magnetic_order": "none"}, "notes_on_the_results": {"notes": ["The bands have a gap of 4.04 eV, against a gap of 4.06 eV without spin–orbit coupling.", "Within 0.3 eV of their top, the valence bands have maxima at the zone-boundary point k = (0, 0.5, 0.5) (2 valleys), at the zone-boundary point k = (0, 1, 0) (one valley, 0.08 eV lower) and at the zone-boundary point k = (0.5, 1, 0) (one valley, 0.12 eV lower). Here k is in the reciprocal axes of the conventional cell. Valleys with a barrier of under 15 meV between them count as one. Where two bands cross, the interpolation can make the crossing look like a valley.", "The sums count the calculated bands' states within 1.2 eV of the band edges, with BoltzTraP2's limit on the Fermi function's argument (fd._FD_XMAX) set to 60. For the second set, our script finds the mean squared velocity at each energy in bins of 0.005 meV, on up to eight randomly shifted k-meshes.", "BoltzTraP2 interpolated the bands from 677 k-points that symmetry leaves distinct, and misses further points near the edges by about 1 meV. The crystal's lattice planes lie up to 8.3 Å apart, so each k-point near a band edge was put on a line of 16 across the zone, at right angles to those planes. As a check, the sums were repeated with lines of half as many, and with a Fourier series that is smoother from one line to the next, each time with other random shifts. That changes the given tables of Seebeck coefficients and conductivities by 1% or less, with a coefficient's size taken as at least 86 μV/K and at most 500.", "The highest power factor is sought among the dopings of 10¹⁷ to 10²¹ per cm³ that give the coefficient the carriers' own sign, and leave the Fermi level within 0.5 eV of the gap. At 600 and 900 K it is still rising at one of those limits."]}, "run_times": {"this_property": ["r²SCAN+SOC single point with band energies, 3 runs (14 atoms, 48 k-points): from 13 s (bands at 17 k-points) to 55 s (bands at 198 k-points) on 16 vCPUs (AMD EPYC), summing to 87 s.", "r²SCAN+SOC single point with band energies, 2 runs (14 atoms, 48 k-points, bands at 224 k-points): 69 s to 2.0 min each on 16 vCPUs (Intel Xeon).", "BoltzTraP2, band interpolation and Boltzmann transport, 3 runs (14 atoms, 14 bands): from 29 s (677 irreducible k-points) to 34 s (389 irreducible k-points) on 4 vCPUs (AMD EPYC), summing to 97 s.", "BoltzTraP2, band interpolation and search for valleys (14 atoms, 14 bands, 235 irreducible k-points): 3 s on 4 vCPUs (AMD EPYC).", "Together these used 81 vCPU-minutes."]}}